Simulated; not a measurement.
{"formula": "YMg7", "space_group": "I4/mmm", "property": "relaxed structure and formation energy", "method": {"name": "r²SCAN", "program": "dft", "known_error": "On alloys and other crystals with few anions or none in our tests, it missed measured formation enthalpies by 0.05 eV per atom and volumes by 1.5% on average. Its competing phases and elements may have used any of our builds. Put on one zero, their energies agreed within 0.13 meV per atom in nine of ten, but about one magnetic run in fifty ended in another state."}, "notes": ["The hull is built from a list of measured and predicted phases of these elements, in the same method. Most of those were relaxed by a learned potential and then loosely by DFT, which in a few left the potential's cell as it was.", "In our tests the cohesive energies of 22 transition metals missed by 0.4 eV per atom on average, and a compound carries its elements' errors in proportion.", "The states at the Fermi level are averaged over about 0.1 eV.", "A label such as Mg1 counts that element's sites, in the structure's order.", "The formation energy is relative to hcp Y (ferromagnetic in r²SCAN, unlike the real metal; the moments lower that metal by about 40 meV per Y atom) and hcp Mg."], "values": {"formation_energy_eV_per_atom": -0.041, "energy_above_hull_meV_per_atom": 10, "cohesive_energy_eV_per_atom": 2.05, "band_gap_eV": 0.0, "states_at_fermi_level_per_eV_per_atom": 0.48, "unenhanced_sommerfeld_coefficient_mJ_per_K2_per_mol_of_atoms": 1.13, "density_g_per_cm3": 2.24, "volume_Å3_per_atom": 23.98, "magnetic_order": "none", "dimensions_of_bonding": 3, "is_polar": false, "nearest_neighbours_Å": {"Mg–Mg": 3.1, "Y–Mg": 3.25}, "neighbours": {"Y": "12 Mg (4 at 3.25 and 8 at 3.30 Å) [cuboctahedron]", "Mg1": "4 Y at 3.25 Å and 8 Mg at 3.30 Å [cuboctahedron]", "Mg2": "12 Mg (4 at 3.10, 4 at 3.22 and 4 at 3.26 Å) [cuboctahedron]", "Mg3": "10 Mg at 3.10 to 3.30 Å and 2 Y at 3.30 Å [cuboctahedron]"}, "lowest_mixture_of_other_formulas": [{"formula": "Y2Mg7", "space_group": "Cmcm", "share_of_atoms": 0.562, "formation_energy_eV_per_atom": -0.092, "structure_is_by_analogy": true}, {"formula": "Mg", "share_of_atoms": 0.438}], "energy_above_that_mixture_meV_per_atom": 10}, "structure": {"cell": {"a": 4.598, "c": 18.148}, "sites": [["Y", "2a", 0, 0, 0], ["Mg", "2b", 0, 0, 0.5], ["Mg", "4e", 0, 0, 0.2453], ["Mg", "8g", 0, 0.5, 0.1305]], "relaxed_in": "r²SCAN", "before_relaxation": {"source": "a calculated one from the Alexandria database", "space_group": "I4/mmm", "cell": {"a": 4.595, "c": 18.35}, "sites": [["Y", "2a", 0, 0, 0], ["Mg", "2b", 0, 0, 0.5], ["Mg", "4e", 0, 0, 0.2454], ["Mg", "8g", 0, 0.5, 0.1286]]}}, "notes_on_the_results": {"notes": ["DFT reaches this structure both by itself and after a learned potential has taken the relaxation's first steps. No distortion of lower symmetry was looked for, except any that an order of spins or orbitals brings, so the crystal may be unstable against one.", "Learned potentials relaxed some other structures of this formula and put them higher, and DFT didn't calculate them, so one may still be lower. The nearest are in space groups P-6m2 and Fm-3m, and are estimated to lie about 40 and 65 meV per atom higher.", "The relaxed crystal is itself among the listed phases, one from Alexandria.", "No lower state came from starting with parallel or opposed spins."]}, "run_times": {"relaxation_and_ground_state": ["The learned potential PET-MAD, first guess at the structure, which DFT may not use (8 atoms): 10 s on 4 vCPUs (AMD EPYC).", "r²SCAN single point, 8 runs: from 7 s (8 atoms, 243 k-points, light settings) to 19 s (16 atoms, 100 k-points, spin-polarised, light settings) on 4 vCPUs (AMD EPYC), summing to 83 s.", "r²SCAN single point, 2 runs (16 atoms, 100 k-points, spin-polarised, light settings): 8 to 11 s each on 16 vCPUs (AMD EPYC).", "r²SCAN relaxation, 2 runs (8 atoms): 10 s (72 k-points, 5 steps) and 18 s (243 k-points, 9 steps) on 4 vCPUs (AMD EPYC).", "r²SCAN relaxation (8 atoms, 512 k-points, 4 steps): 9 s on 16 vCPUs (AMD EPYC).", "r²SCAN single point with band energies (8 atoms, 243 k-points, bands at 127 k-points): 6 s on 16 vCPUs (AMD EPYC).", "Together these used 17 vCPU-minutes."]}}